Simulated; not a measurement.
{"formula": "Be2C", "space_group": "Fm-3m", "property": "point defect", "of": {"defect": "interstitial C"}, "method": {"name": "r²SCAN supercell at one k-point, searched from several starting structures in PBEsol, corrected for its size, and set against HSE06's band edges", "program": "VASP 6.6.1, with our DFT code for the band edges and the permittivity, and pydefect 0.10.1 for the correction"}, "notes": ["Aligned by the mean electrostatic potential, HSE06's valence-band top lies 0.45 eV below r²SCAN's, and its conduction-band bottom 0.06 eV below r²SCAN's, whose gap is 1.52 eV with the supercell's settings. Unless it is said below, a deep level stays put while those edges move, so its depth changes by that edge's shift.", "Each charge's spin was chosen at a k-point that splits degenerate levels, and in PBEsol unless another came close there, so a higher one may be the true one. Only the nearest neighbours are listed, so longer bonds may be left out.", "The remaining notes are on the crystal's structure and ground state.", "The gap in r²SCAN is typically 20 to 30% too narrow, by our tests."], "structure": {"cell": {"a": 4.321}, "sites": [["Be", "8c", 0.25, 0.25, 0.25], ["C", "4a", 0, 0, 0]], "relaxed_in": "r²SCAN", "starting_structure": "a measured one from the Crystallography Open Database"}, "values": {"host_band_gap_eV": 1.91, "stable_charges": null, "transition_levels": [{"charges": "+2/+1", "above_valence_band_eV": null, "below_conduction_band_eV": null}, {"charges": "+1/0", "above_valence_band_eV": null, "below_conduction_band_eV": null}, {"charges": "0/-1", "above_valence_band_eV": 1.66, "below_conduction_band_eV": 0.25}], "formation_energy_with_fermi_level_at_valence_band_top_eV": {"+2": null, "+1": null, "0": 6.81, "-1": 8.47, "-2": 10.47}, "formation_energy_with_fermi_level_in_mid_gap_eV": 6.81, "growth_for_these_energies": {"favours_the_defect": "most", "chemical_potentials_from_elements_at_0_K_eV": {"C": 0.0}, "in_equilibrium_with": ["elemental C"]}, "opposite_growth": {"chemical_potentials_from_elements_at_0_K_eV": {"C": -0.87}, "in_equilibrium_with": ["elemental Be"], "adds_to_formation_energy_eV": 0.87}, "unpaired_electrons": {"+2": 0, "+1": 1, "0": 0, "-1": 1}}, "ground_state": {"method": "r²SCAN", "program": "our DFT code", "energy_above_hull_meV_per_atom": 0, "magnetic_order": "none"}, "notes_on_the_results": {"notes": ["Charges from +4 to −2 were calculated, in a supercell of 108 atoms whose images lie 9.7 Å apart. There, at one mean-value k-point, away from Γ, VASP relaxed 22 defect structures with PBEsol, and then, with r²SCAN, the best at each charge that the defect held. A relaxation stops, often at its first step in the second functional, once it is predicted to gain under 4 meV more in the first or 8 meV in the second, and that gain is counted. One that runs out of steps may have up to 50 meV left. The size correction (after Kumagai and Oba) uses a static permittivity of 14.5.", "At a charge of +2, it has 1 C at 1.25 Å. At a charge of +1, with one unpaired electron and 43% of the atoms' spin on two C, it has 1 C at 1.30 Å. At a charge of 0, it has 1 C at 1.35 Å. At a charge of −1, with one unpaired electron and 51% of the atoms' spin on two C, it has 1 C at 1.41 Å and 2 Be at 1.60 Å, and one C atom has moved 0.7 Å away from it.", "The following capture's numbers are only for information, and aren't settled, since the energy of one of its two charges isn't. At a charge of +1 the defect can capture an electron from the conduction-band bottom, which frees 0.98 eV. The atoms then move, and give 0.67 eV to phonons, so the emission peaks at 0.31 eV. Of that relaxation, 0.18 eV is the correction for the cell's size, mostly for the ions' polarisation beyond it. The motion and its forces are only those within the cell. By the forces that set off that motion, the phonons' mean energy is 130 meV, and so the Huang–Rhys factor is 5.2. That makes the band 0.70 eV wide at half its height in the cold, and 0.70 eV at 300 K. The two states' parabolas cross 0.04 eV up, which is the classical barrier to capture without light. Any error in HSE06's gap passes into these energies. The atoms' path between the two charges isn't known, so the phonons' energy, the Huang–Rhys factor and the barrier can't be trusted. By these energies so much of what the capture frees goes to phonons that it would hardly give light, so its peak and width are only for information. In our tests in GaN, this method's emission peaks were 0.15 to 0.9 eV too low.", "This method gives each carrier all of its band edge's move from r²SCAN to HSE06, or none of it, though a carrier may really take a part. Carriers that several atoms near the defect share are given none, which may leave the calculated state too low at a charge of +4, +3, +2 and +1. Carriers in a wide orbital are given all of it, which raises the calculated state by 0.9 eV at a charge of +4, and may be too much. So the energy at a charge of +4, +3, +2 or +1 turns on that, and isn't settled. That leaves the list of stable charges and the levels (+2/+1) and (+1/0) unsettled.", "These numbers aren't settled, and are only for information. The charges that came out stable are +2, +1, 0 and −1. With the Fermi level at the valence-band top, the formation energy came out at 8.93 eV at a charge of +4, 7.45 eV at +3, 5.68 eV at +2 and 5.88 eV at +1. Counted from the valence-band top, the runs put the level (+2/+1) at 0.20 eV and the level (+1/0) at 0.93 eV."], "on_the_method": {"known_error": "This sort of defect wasn't checked systematically, but donors' levels deeper than 0.1 eV were 0.4 eV from measured ones on average, and anion vacancies' 0.6 eV; formation energies were 0.5 eV off for Schottky and Frenkel pairs, nearly all in halides, and a like calculation of neutral oxygen vacancies was 0.8 eV off."}}, "run_times": {"this_property": ["Our DFT code, r²SCAN single point (3 atoms, 432 k-points): 4 s on 4 vCPUs (AMD EPYC).", "Our DFT code, HSE06 single point with band energies (3 atoms, 432 k-points, bands at 1 k-point): 5 s on 16 vCPUs (AMD EPYC).", "Our DFT code, r²SCAN single point with band energies (3 atoms, 10×10×10 k-mesh, bands at 4 k-points): 4 s on 4 vCPUs (AMD EPYC).", "Our DFT code, r²SCAN DFPT Γ-point phonons, permittivity and Born charges with their ground state (3 atoms, 432 k-points, further k-points of its own for the field's response): 6 s on 4 vCPUs (AMD EPYC).", "pydefect, finite-size charge corrections, 25 runs: 2 to 4 s each on 4 vCPUs, summing to 56 s.", "Its runs, timed or not, include those on the perfect crystal, and any on an element, but not those behind its hull of competing phases."]}}